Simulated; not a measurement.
{"formula": "Ca2BiVO6", "space_group": "Cmc2_1", "property": "orbital make-up of the electronic states", "method": {"name": "r²SCAN, with Löwdin's projections of the states", "program": "our DFT code", "known_error": "In our tests on 61 crystals, our DFT code and VASP agreed within 0.05 eV on a centre and 1 point on a share nine times in ten, but another choice of orbitals often changes a share by 10 to 60% of itself, and typically moves a centre by 0.1 eV, or by 0.3 for an early metal's d and 0.7 for a metal's p."}, "notes": ["Our DFT code projects the states on free atoms' orbitals, made orthogonal by Löwdin's method, and our own script averages over energy, so counts and shares are approximate.", "A shell's centre is the mean energy of the middle 80% of its filled states, over all its element's atoms, and its marks are the means around their 10% and 90% points. Its count includes its share of the bonds, so a formally empty shell has one too.", "What a shell has below the lowest energy that is counted, as in the 2s bands of N, O and F, is left out, so its count can be short.", "Energies are from the valence-band top, and states are counted down to −12 eV, or −17 for Bi 6s. A shell may have gaps between its marks, so its centre is a mean and needn't be a level. Weight in a distant band can pull a mark far out, and the centre too.", "The shares of the highest filled and the lowest empty state are means over any states that are degenerate with them. Those within 0.3 eV can differ, since a flatter band nearby can outweigh that state.", "The rest of the states lies in shells that aren't named, such as most elements' outer s, or in no orbital, as between the atoms. Most metals' empty p shells aren't projected on, so their neighbours' counts and shares take in part of that weight.", "The empty d shell of Ca is projected on for the shares, and not for the counts.", "The d shell of Ca is wide enough to take in part of the neighbours' states, so its weight in the filled states can be too high.", "These states are calculated without spin–orbit coupling, which would split Bi 6p."], "values": {"filled_shells": {"Bi 6s": {"electrons_per_atom": 1.7, "centre_eV": -7.88, "lower_mark_eV": -9.7, "upper_mark_eV": -0.7}, "Bi 6p": {"electrons_per_atom": 1.4, "centre_eV": -3.16, "lower_mark_eV": -4.4, "upper_mark_eV": -0.8}, "V 3d": {"electrons_per_atom": 3.0, "centre_eV": -3.79, "lower_mark_eV": -4.3, "upper_mark_eV": -2.7}, "O 2p": {"electrons_per_atom": 5.0, "centre_eV": -2.49, "lower_mark_eV": -4.1, "upper_mark_eV": -1.0}}, "shares_within_0.3_eV_of_the_valence_band_top_percent": {"O 2p": 67, "Bi 6s": 16, "Bi 6p": 10, "Ca 3d": 3, "V 3d": 1, "the rest": 2}, "shares_within_0.3_eV_of_the_conduction_band_bottom_percent": {"V 3d": 67, "O 2p": 24, "Ca 3d": 3, "Bi 6p": 2, "the rest": 3}, "shares_of_the_highest_filled_state_percent": {"O 2p": 69, "Bi 6s": 17, "Bi 6p": 8, "Ca 3d": 3, "the rest": 2}, "shares_of_the_lowest_empty_state_percent": {"V 3d": 66, "O 2p": 22, "Ca 3d": 4, "Bi 6p": 3, "the rest": 5}}, "structure": {"cell": {"a": 8.877, "b": 11.937, "c": 5.545}, "sites": [["Ca", "8b", 0.1965, 0.1064, 0], ["Bi", "4a", 0, 0.4099, 0.0139], ["V", "4a", 0, 0.1836, 0.4523], ["O", "4a", 0, 0.0534, 0.3216], ["O", "4a", 0, 0.1825, 0.7621], ["O", "8b", 0.1525, 0.496, 0.7532], ["O", "8b", 0.1559, 0.2475, 0.3343]], "relaxed_in": "r²SCAN", "starting_structure": "a calculated one from the Materials Project"}, "ground_state": {"method": "r²SCAN", "program": "our DFT code", "energy_above_hull_meV_per_atom": 0, "magnetic_order": "none"}, "notes_on_the_results": {"notes": ["The remaining notes are on the crystal's structure and ground state.", "Without spin–orbit coupling, a wide gap in r²SCAN of an oxide of Bi is typically within about 10% of the measured edge of absorption."]}, "run_times": {"this_property": ["Our DFT code, r²SCAN single point with density of states, 2 runs (20 atoms, 80 k-points, 640-point k-mesh for the density of states): 44 to 45 s each on 16 vCPUs (AMD EPYC).", "Of these, the runs added for the analysis of the shells (methods run: r²SCAN) used 12 vCPU-minutes.", "Of these, the runs added for the analysis of the band edges (methods run: r²SCAN) used 12 vCPU-minutes.", "A calculation may also rest on runs that weren't added for it."]}}